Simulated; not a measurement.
{"film": "amorphous silicon oxycarbide with 9% C and no H", "guest": "Mn", "method": "Plane-wave PAW DFT in our DFT code, at Γ, in fixed periodic cells with one added atom of the guest. Many starts were proposed by a learned potential, and r²SCAN found every structure here, with a cutoff of 330 eV, coarse grids and a held total spin. Energies are single points at those structures, with a free spin and the program's search for lower electronic states, in r²SCAN, r²SCAN+rVV10 and PBEsol at 570 eV, and in HSE06 and DD-PBE0 at 510 eV. (The cutoffs are smooth, and the program's warnings quote their upper ends, 10% higher.) Another method may prefer another site, spin or path than r²SCAN's. DD-PBE0 is PBE0 with 1/ε∞ of exact exchange, here 0.39. A full shell with a wide gap was tested for a magnetic state only in r²SCAN. There is no spin–orbit coupling, and no thermal or zero-point term. A cell's highest filled and lowest empty Kohn–Sham levels are given where they lie at the guest, shifted for its images, which can put them outside the gap.", "cells": "The film is modelled by 5 periodic cells, with no surface, which were chosen from 12 for a low energy and a wide gap. Each was built from chosen groups, with no dangling bond, by Wooten, Winer and Weaire's bond switching on our own rough springs, at a chosen 2.3 g/cm³, so its chemistry is assumed, and a deposited film has more defects. The learned potential PET-MAD-S 1.6 then relaxed each, with or without a brief anneal, and kept whichever of 50 or more local disturbances lowered it, and r²SCAN+rVV10 relaxed it to zero stress. This record uses 3 of them.", "check_against_measurements": "We found no measured energy of solution or charge level to check these against. Ten ions' bonds in silica, two silicate glasses and As₂Se₃ were a mean of 3.7% from those in X-ray absorption, and mostly too long, which missed our mark of 3%. The measured ions have compensating charges nearby, which these lack, and six are in a glass of another composition.", "known_errors": "Cells scatter by a median 0.14 eV, and in 10 trials another seed's first search moved the stablest energy by a mean of 0.15 eV (each about 6% of a typical one), and at worst by 0.65 eV. In cells four times as large, 9 energies at charge +1 moved by a mean of 0.02 eV (about 1%), 16 at +2 by 0.10 eV (2%), and 10 at higher charges by 0.25 eV (5%), and at worst by 0.53 eV. About a tenth of charged sites have a potential that is centred away from the guest, and can be further off. VASP's r²SCAN, at the same structures, differed from 21 energies of solution by a mean of 0.04 eV (1.5%). A search twice as hard found a site over 0.1 eV lower for 16 of 81 charges, and ended that much higher for 3. Real films have rarer and deeper sites, and other defects, than a few small cells do, and their density may differ.", "film_alone": {"atoms_in_a_cell": {"Si": 42, "C": 10, "O": 64}, "density_g_per_cm3": 2.38, "r²SCAN_permittivity_at_Γ_as_a_median_of_three_cells": {"static": 4.67, "optical": 2.57}, "gap_at_Γ_eV": {"r²SCAN": 5.34, "r²SCAN+rVV10": 5.29, "PBEsol": 4.69, "HSE06": 6.15, "DD-PBE0": 8.11}}, "definitions": "An energy of solution is that of moving one atom from its own crystal (Mn started in its antiferromagnetic tetragonal (γ) form, which in r²SCAN and r²SCAN+rVV10 slides to bcc, relaxed in each semilocal method on a dense mesh), or from the vacuum, to the lowest site found in a cell. Any electrons go to or from the middle of that method's gap. A real contact sets another Fermi level, and each eV higher adds the charge × 1 eV, so a negative energy needn't mean that the metal dissolves. A charge is the whole cell's, and needn't be the guest's oxidation state. Its images are corrected by Kumagai and Oba's scheme. Charges from 0 to +3 were tried. A learned potential relaxed over 100 starts in a cell, in its voids and its bonds, and at each charge r²SCAN relaxed the lowest few and some others. In cell 2 r²SCAN also started from low sites found there for Ag. The guest replaces no atom, so a slow reaction with the film could end lower. A charge has values only if r²SCAN leaves no loose electron, hole or spin in the film in at least half of the cells, though the film's own bonds may take up or give a pair of electrons. A level under 0 or over the gap lies in a band. Two of the film's atoms count as bonded up to 0.33 Å over their covalent radii's sum, unless both are Si, Ge, B or P and they share two or more N, O or C neighbours. A bond is listed as broken or made only if their distance also changes by over 0.5 Å, and a metal's contacts with metals, Si or Ge aren't listed.", "stablest_charge_at_mid-gap": {"r²SCAN": "0", "r²SCAN+rVV10": "0", "PBEsol": "0", "HSE06": "0", "DD-PBE0": "0"}, "its_mean_energy_of_solution_eV": {"from_its_crystal": {"r²SCAN": 1.06, "r²SCAN+rVV10": 1.02, "PBEsol": 2.22}, "from_the_free_atom": {"r²SCAN": -2.16, "r²SCAN+rVV10": -2.43, "PBEsol": -2.34, "HSE06": -1.69, "DD-PBE0": -1.66}}, "references'_moments_μB": {"the_free_atom": 5.0, "an_atom_of_its_crystal": {"r²SCAN": 3.7, "r²SCAN+rVV10": 3.7, "PBEsol": 0.9}}, "mean_charge_levels_over_the_valence_edge_eV": {"r²SCAN": {"+2/0": 2.23}, "r²SCAN+rVV10": {"+2/0": 2.23}, "PBEsol": {"+2/+1": 1.94, "+1/0": 1.99}, "HSE06": {"+2/0": 2.84}, "DD-PBE0": {"+2/0": 3.95}}, "methods_agree_on": {"the_stablest_charge": true, "the_sign_from_its_crystal": true, "the_sign_from_the_free_atom": true}, "by_charge": {"0": {"mean_from_its_crystal_eV": {"r²SCAN": 1.06, "r²SCAN+rVV10": 1.02, "PBEsol": 2.22}, "mean_from_the_free_atom_eV": {"r²SCAN": -2.16, "r²SCAN+rVV10": -2.43, "PBEsol": -2.34, "HSE06": -1.69, "DD-PBE0": -1.66}, "r²SCAN_lowest_sites": {"cell 1": {"from_its_crystal_eV": 1.05, "film's_bonds_changed": {"broken": {"Si–O": 1}}, "neighbours_Å": "O 1.88, O 2.21, Si 2.46", "guest's_Bader_charge_e": 1.13, "cell's_moment_μB": 5.0, "guest's_Hirshfeld_moment_μB": 4.65, "highest_filled_level": {"over_the_film's_valence_edge_eV": 2.06, "share_on_the_guest": 0.45}, "lowest_empty_level": {"over_the_film's_valence_edge_eV": 4.5, "share_on_the_guest": 0.82}, "atoms_within_3.6_Å_of_the_guest_xyz": "O 1.60 0.66 0.73; O -0.90 1.24 -1.59; Si -1.28 -0.40 2.07; O -2.05 2.17 0.45; Si -1.30 2.73 -0.87; Si 2.30 0.32 2.12; Si -1.76 0.51 -2.81; O 0.09 3.39 -0.38; O -2.87 -0.69 1.86"}, "cell 2": {"from_its_crystal_eV": 1.78, "film's_bonds_changed": {"broken": {"Si–O": 1}}, "neighbours_Å": "O 1.86, O 2.27, Si 2.46", "guest's_Bader_charge_e": 1.18, "cell's_moment_μB": 5.0, "guest's_Hirshfeld_moment_μB": 4.64, "highest_filled_level": {"over_the_film's_valence_edge_eV": 2.03, "share_on_the_guest": 0.4}, "lowest_empty_level": {"over_the_film's_valence_edge_eV": 4.41, "share_on_the_guest": 0.79}, "atoms_within_3.6_Å_of_the_guest_xyz": "O -1.14 0.65 1.32; O 1.34 1.57 -0.94; Si -0.96 -0.67 -2.16; Si -2.38 1.51 0.81; O 0.60 -0.97 -2.76; O -2.16 2.06 -0.73; Si 0.76 3.14 -1.11; Si 2.44 1.17 -2.16; O -0.09 3.55 0.17; O 3.08 -0.26 -1.82"}, "cell 3": {"from_its_crystal_eV": 0.36, "film's_bonds_changed": {"broken": {"Si–C": 2}}, "neighbours_Å": "C 2.13, O 2.17, C 2.23, O 2.25", "guest's_Bader_charge_e": 1.35, "cell's_moment_μB": 5.0, "guest's_Hirshfeld_moment_μB": 4.54, "highest_filled_level": {"over_the_film's_valence_edge_eV": 2.19, "share_on_the_guest": 0.36}, "lowest_empty_level": {"over_the_film's_valence_edge_eV": 4.38, "share_on_the_guest": 0.82}, "atoms_within_3.6_Å_of_the_guest_xyz": "C 0.23 2.09 0.38; O 1.66 -0.75 1.18; C -2.22 -0.09 -0.24; O -0.66 -2.08 0.53; Si -0.21 1.96 2.15; Si -2.30 -1.76 0.36; O -1.21 1.76 -2.06; Si -2.20 0.43 -1.98; Si -1.04 2.76 -0.75; O 0.60 0.76 2.94; O 1.81 -2.45 -0.89; Si -2.80 1.20 0.96; O -1.77 1.44 2.23; Si 2.21 -2.21 0.66; Si 1.93 -0.14 2.79; Si 1.87 2.84 0.25; O -1.54 -0.77 -2.98"}}}, "+1": {"mean_from_its_crystal_eV": {"r²SCAN": 1.56, "r²SCAN+rVV10": 1.49, "PBEsol": 2.57}, "mean_from_the_free_atom_eV": {"r²SCAN": -1.66, "r²SCAN+rVV10": -1.96, "PBEsol": -1.98, "HSE06": -1.2, "DD-PBE0": -1.17}, "r²SCAN_lowest_sites": {"cell 1": {"from_its_crystal_eV": 1.82, "charge_correction_in_that_eV": 0.39, "film's_bonds_changed": {"broken": {"Si–O": 1}}, "neighbours_Å": "O 1.76, O 2.03, Si 2.53", "guest's_Bader_charge_e": 1.27, "cell's_moment_μB": 4.0, "guest's_Hirshfeld_moment_μB": 4.08, "highest_filled_level": {"over_the_film's_valence_edge_eV": -0.35, "share_on_the_guest": 0.27}, "lowest_empty_level": {"over_the_film's_valence_edge_eV": 2.05, "share_on_the_guest": 0.37}, "atoms_within_3.6_Å_of_the_guest_xyz": "O 1.51 0.11 0.89; O -0.92 0.85 -1.59; Si -1.24 -0.65 2.10; O -1.95 1.77 0.45; Si -1.28 2.39 -0.91; O 0.16 2.96 -0.40; Si 2.37 -0.12 2.25; O -2.72 -0.95 1.56; Si -1.75 0.13 -2.85; C -1.33 0.92 3.13; Si -1.86 2.30 2.01"}, "cell 2": {"from_its_crystal_eV": 1.93, "charge_correction_in_that_eV": 0.36, "film's_bonds_changed": "none", "neighbours_Å": "O 2.27, O 2.34, O 2.44", "guest's_Bader_charge_e": 0.91, "cell's_moment_μB": 6.0, "guest's_Hirshfeld_moment_μB": 5.65, "highest_filled_level": {"over_the_film's_valence_edge_eV": 1.62, "share_on_the_guest": 0.75}, "lowest_empty_level": {"over_the_film's_valence_edge_eV": 3.49, "share_on_the_guest": 0.91}, "atoms_within_3.6_Å_of_the_guest_xyz": "O 1.03 0.74 1.88; O -0.76 -2.03 0.87; O -2.26 -0.04 0.93; Si -2.34 -1.71 1.26; O 3.18 -0.08 0.81; Si 2.65 0.39 2.26; Si 0.31 1.44 3.21"}, "cell 3": {"from_its_crystal_eV": 0.94, "charge_correction_in_that_eV": 0.39, "film's_bonds_changed": {"broken": {"Si–C": 2}}, "neighbours_Å": "O 2.04, O 2.05, C 2.08, C 2.09", "guest's_Bader_charge_e": 1.48, "cell's_moment_μB": 4.0, "guest's_Hirshfeld_moment_μB": 3.97, "highest_filled_level": {"over_the_film's_valence_edge_eV": -0.39, "share_on_the_guest": 0.05}, "lowest_empty_level": {"over_the_film's_valence_edge_eV": 1.77, "share_on_the_guest": 0.36}, "atoms_within_3.6_Å_of_the_guest_xyz": "O 1.76 -0.59 0.84; O -0.58 -1.95 0.31; C 0.27 2.05 0.16; C -2.04 0.03 -0.42; Si -2.25 -1.69 0.15; Si -0.15 2.03 1.97; O 0.66 0.79 2.68; O -1.71 1.53 2.06; Si -2.09 0.52 -2.23; Si -2.73 1.33 0.78; Si 2.31 -2.10 0.41; Si -0.98 2.83 -0.98; O -1.12 1.85 -2.30; Si 2.11 0.07 2.47; O 1.91 -2.39 -1.13; Si 1.95 2.85 0.04; O -1.44 -0.70 -3.17; Si -0.06 -3.50 0.69"}}}, "+2": {"mean_from_its_crystal_eV": {"r²SCAN": 1.94, "r²SCAN+rVV10": 1.85, "PBEsol": 2.98}, "mean_from_the_free_atom_eV": {"r²SCAN": -1.28, "r²SCAN+rVV10": -1.61, "PBEsol": -1.57, "HSE06": -1.23, "DD-PBE0": -1.46}, "r²SCAN_lowest_sites": {"cell 1": {"from_its_crystal_eV": 2.01, "charge_correction_in_that_eV": 1.45, "film's_bonds_changed": "none", "neighbours_Å": "O 2.24, O 2.30, O 2.31, O 2.32, O 2.47, O 2.49", "guest's_Bader_charge_e": 1.61, "cell's_moment_μB": 5.0, "guest's_Hirshfeld_moment_μB": 4.71, "lowest_empty_level": {"over_the_film's_valence_edge_eV": 2.03, "share_on_the_guest": 0.91}, "atoms_within_3.6_Å_of_the_guest_xyz": "O 0.71 2.02 -0.67; O -2.09 -0.91 0.32; O 0.90 -2.11 0.28; O 1.81 -0.21 1.44; O 1.88 -0.01 -1.60; O -1.43 0.38 -2.00; Si 1.47 1.51 -2.06; Si 2.36 -1.75 1.01; O -1.15 -2.69 -1.25; O -2.89 1.45 -0.13; Si 0.36 -3.09 -0.97; Si -2.20 -2.52 -0.03; Si -3.42 0.07 0.55; Si -2.64 1.57 -1.72"}, "cell 2": {"from_its_crystal_eV": 2.46, "charge_correction_in_that_eV": 1.35, "film's_bonds_changed": "none", "neighbours_Å": "O 2.12, O 2.15, O 2.25, O 2.34, O 2.40", "guest's_Bader_charge_e": 1.59, "cell's_moment_μB": 5.0, "guest's_Hirshfeld_moment_μB": 4.67, "lowest_empty_level": {"over_the_film's_valence_edge_eV": 1.83, "share_on_the_guest": 0.89}, "atoms_within_3.6_Å_of_the_guest_xyz": "O -1.05 -1.03 -1.53; O 1.48 -0.72 1.39; O 0.10 2.03 -0.98; O 1.53 -1.50 -0.92; O -0.70 -2.21 0.64; O 0.53 1.29 2.53; Si 2.54 -1.43 0.36; Si -1.11 -2.59 -0.91; Si 1.71 1.99 -1.53; O 1.95 0.56 -2.26; O 2.45 1.94 -0.08; Si 1.81 0.31 2.67; Si -0.84 -0.71 -3.18; O -0.76 0.89 -3.29"}, "cell 3": {"from_its_crystal_eV": 1.36, "charge_correction_in_that_eV": 1.37, "film's_bonds_changed": {"broken": {"Si–O": 1}, "made": {"Si–O": 1}}, "neighbours_Å": "O 1.94, O 2.16, O 2.25, O 2.27", "guest's_Bader_charge_e": 1.57, "cell's_moment_μB": 5.0, "guest's_Hirshfeld_moment_μB": 4.68, "lowest_empty_level": {"over_the_film's_valence_edge_eV": 2.38, "share_on_the_guest": 0.89}, "atoms_within_3.6_Å_of_the_guest_xyz": "O 1.38 0.04 -1.35; O -0.78 -0.24 2.00; O -0.17 2.21 -0.36; O -2.13 0.76 -0.24; Si -1.80 2.28 -0.78; O -1.18 -2.71 1.19; Si -1.79 -1.60 2.27; Si 1.23 3.08 -0.34; Si 2.71 0.66 -1.94; O -2.93 -1.50 -0.89; Si -3.42 -0.27 0.05; Si -0.72 0.80 3.37"}}}}, "charges_with_no_value": {"+3": "In r²SCAN a hole lies in the film, or in a new bond between its anions, in most or all of the cells."}, "doubts": ["Some of these results are doubtful; see the notes after them."], "notes_on_the_results": {"doubts": ["No lower charge than the stablest was tried.", "At charge +1, the cells' sites rank quite differently in PBEsol and DD-PBE0 than in r²SCAN, so the mean there is probably too high, and its levels unsure."]}, "run_times": ["the guest's starting places, by geometry alone, 3 runs: 10 to 15 s each on 4 vCPUs (AMD EPYC 9755).", "relaxations with a learned potential, and not DFT, 24 runs (117 atoms): 6 to 43 s each on one shared H100.", "relaxations at each charge, in r²SCAN at the searches' cutoff, in our DFT code, 3 runs (117 atoms): 197 to 228 s each on one H100.", "single points in r²SCAN, then r²SCAN+rVV10, then PBEsol, with the search for lower states, in our DFT code, 12 runs (116 to 117 atoms): 46 to 343 s each on 8 vCPUs (AMD EPYC, AMD EPYC 9755).", "single points in HSE06, then DD-PBE0, with the search for lower states, in our DFT code, 3 runs (116 atoms): 15 to 24 s each on one H200.", "relaxations of the film with the guest taken out, in r²SCAN at the searches' cutoff, in our DFT code, 3 runs (116 atoms): 180 to 251 s each on 4 vCPUs (AMD EPYC 9755).", "single points in HSE06, then DD-PBE0, with the search for lower states, in our DFT code, 9 runs (117 atoms): 28 to 45 s each on one H100.", "relaxations at each charge, in r²SCAN at the searches' cutoff, in our DFT code, 3 runs (117 atoms): 432 to 747 s each on 4 vCPUs (AMD EPYC 9755).", "single points in r²SCAN, with the search for lower states, in our DFT code (116 atoms): 336 s on 8 vCPUs (AMD EPYC 9755).", "the free atom in r²SCAN, in our DFT code (1 atoms): 28 s on 8 vCPUs (AMD EPYC).", "the free atom in r²SCAN+rVV10, in our DFT code (1 atoms): 37 s on 8 vCPUs (AMD EPYC).", "the free atom in PBEsol, in our DFT code (1 atoms): 21 s on 8 vCPUs (AMD EPYC).", "the free atom in HSE06, in our DFT code (1 atoms): 31 s on 8 vCPUs (AMD EPYC).", "the free atom in DD-PBE0, in our DFT code (1 atoms): 76 s on 8 vCPUs (AMD EPYC 9755).", "the guest's own crystal, relaxed in r²SCAN, in our DFT code (2 atoms): 22 s on 8 vCPUs (AMD EPYC).", "the guest's own crystal, relaxed in r²SCAN+rVV10, in our DFT code (2 atoms): 30 s on 8 vCPUs (AMD EPYC).", "the guest's own crystal, relaxed in PBEsol, in our DFT code (2 atoms): 14 s on 8 vCPUs (AMD EPYC)."]}